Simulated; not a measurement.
{"formula": "Hf3Zr2Bi2", "space_group": "C2/m", "property": "electric field gradients and quadrupole couplings", "method": {"name": "r²SCAN", "program": "dft", "known_error": "In our tests on 74 crystals, 83 quadrupole couplings of various elements lay typically 10% from the measured ones, and within 25% four times in five, though small ones can be far off."}, "notes": ["The gradients are for atoms at rest. Vzz is the tensor's principal value of largest size. A coupling is the size of eQVzz/h, for the isotope's tabulated quadrupole moment Q (Stone, IAEA, INDC(NDS)-0833, 2021, and for Bi arXiv:2503.19488). A site's number counts its element's sites in the structure's order. The gradients are calculated with harder PAW data than usual, which can change the gradients at elements other than Bi by about a tenth.", "Spin–orbit coupling is left out, which can move the gradients at and beside Hf and Bi. In our tests it moved some heavy elements' by next to nothing, and Bi's in Bi₂Se₃ by over half."], "caution": "Some of these results are doubtful; see the notes after them.", "structure": {"cell": {"a": 10.926, "b": 4.024, "c": 7.744, "beta": 104.04}, "sites": [["Hf", "2a", 0, 0, 0], ["Hf", "4i", 0.1257, 0, 0.449], ["Zr", "4i", 0.405, 0, 0.2592], ["Bi", "4i", 0.3154, 0, 0.8191]], "relaxed_in": "r²SCAN", "starting_structure": "a calculated one from the Alexandria database"}, "values": {"sites": {"Hf1": {"Vzz_1e21_V_per_m2": -30.9, "asymmetry": 0.35, "isotope": "177Hf", "quadrupole_coupling_size_MHz": 2515, "highest_NQR_line_MHz": 532}, "Hf2": {"Vzz_1e21_V_per_m2": -12.6, "asymmetry": 0.26, "isotope": "177Hf", "quadrupole_coupling_size_MHz": 1024, "highest_NQR_line_MHz": 218}, "Zr": {"Vzz_1e21_V_per_m2": 6.31, "asymmetry": 0.49, "isotope": "91Zr", "quadrupole_coupling_size_MHz": 26.9, "highest_NQR_line_MHz": 7.72}, "Bi": {"Vzz_1e21_V_per_m2": 22.1, "asymmetry": 0.52, "Vzz_axis": "at 83° to its shortest bond (to Hf)", "isotope": "209Bi", "quadrupole_coupling_size_MHz": 225, "highest_NQR_line_MHz": 36.7}}}, "ground_state": {"method": "r²SCAN", "program": "dft", "energy_above_hull_meV_per_atom": 75, "magnetic_order": "none"}, "notes_on_the_results": {"notes": ["By Löwdin's projections, Bi's p orbital along the axis of Vzz holds 1.20 electrons, and the two across it 1.24 each on average. These counts move charge from anions to cations, so they compare only between sites with like neighbours, and to about 0.03 electron. In our tests an imbalance of under 0.2 electron followed the gradient poorly.", "At Hf1, Hf2 and Zr, a coarser mesh of k-points may change the gradient by up to a quarter, or by 0.04 × 10²¹ V/m² where it is small."]}, "run_times": {"this_property": ["r²SCAN single point with electric field gradients, 2 runs (7 atoms, 800 eV cutoff): 43 s (1,280 k-points) and 2.3 min (2,400 k-points) on 16 vCPUs.", "r²SCAN single point (7 atoms, 576 k-points): 25 s on 16 vCPUs (Intel Xeon).", "Together these used 55 vCPU-minutes."]}}